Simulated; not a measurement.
{"formula": "InSn3Cl7", "space_group": "C2/m", "property": "relaxed structure and formation energy", "method": {"name": "r²SCAN+rVV10", "program": "our DFT code"}, "notes": ["A learned potential took the relaxation's first steps, and DFT finished it. No distortion of lower symmetry was looked for, except any that an order of spins or orbitals brings, so the crystal may be unstable against one.", "The values with spin–orbit coupling rest on a further run, with no atom moved. All the others leave it out. In our tests on six compounds, our DFT code and VASP differed by 0.01 eV per atom on average in the coupling's effect on the formation energy.", "The hull is built from a list of measured and predicted phases of these elements, in the same method. Most of those were relaxed by a learned potential and then loosely by DFT, which in a few left the potential's cell as it was.", "A label such as Sn1 counts that element's sites, in the structure's order.", "The formation energy is relative to fcc In, grey Sn and Cl₂ molecules.", "Our list of phases has no other structure of this formula, so none was compared.", "The gap of a halide in r²SCAN+rVV10 is typically 25 to 35% too narrow, by our tests."], "structure": {"cell": {"a": 8.856, "b": 10.478, "c": 6.897, "beta": 107.22}, "sites": [["In", "2a", 0, 0, 0], ["Sn", "2b", 0, 0.5, 0], ["Sn", "4h", 0, 0.268, 0.5], ["Cl", "2c", 0, 0, 0.5], ["Cl", "4i", 0.3416, 0, 0.2962], ["Cl", "8j", 0.1792, 0.2939, 0.2187]], "relaxed_in": "r²SCAN+rVV10", "before_relaxation": {"source": "a calculated one from the Alexandria database", "space_group": "C2/m", "cell": {"a": 9.34, "b": 10.514, "c": 7.316, "beta": 111.86}, "sites": [["In", "2a", 0, 0, 0], ["Sn", "2b", 0, 0.5, 0], ["Sn", "4h", 0, 0.268, 0.5], ["Cl", "2c", 0, 0, 0.5], ["Cl", "4i", 0.3504, 0, 0.271], ["Cl", "8j", 0.1669, 0.29, 0.235]]}}, "values": {"formation_energy_eV_per_atom": -1.104, "energy_above_hull_meV_per_atom": 92, "cohesive_energy_eV_per_atom": 3.12, "band_gap_eV": 2.61, "gap_is_direct": false, "least_direct_gap_eV": 2.89, "density_g_per_cm3": 3.91, "volume_Å3_per_atom": 27.79, "magnetic_order": "none", "formation_energy_with_spin_orbit_eV_per_atom": -1.093, "band_gap_with_spin_orbit_eV": 2.56, "least_direct_gap_with_spin_orbit_eV": 2.85, "dimensions_of_bonding": 3, "is_polar": false, "nearest_neighbours_Å": {"Sn–Cl": 2.8, "In–Cl": 3.11}, "neighbours": {"In": "8 Cl (2 at 3.11, 2 at 3.45 and 4 at 3.59 Å) [4 more Cl at 4.19 Å]", "Sn1": "6 Cl (2 at 2.80 and 4 at 2.84 Å) [SnCl₆ octahedron, angles 81 to 99°]", "Sn2": "7 Cl at 2.81 to 3.00 Å [SnCl₇ pentagonal bipyramid]", "Cl1": "2 Sn at 2.81 Å (180° apart) and 2 In at 3.45 Å", "Cl2": "3 Sn (1 at 2.80 and 2 at 2.95 Å) and 1 In at 3.11 Å", "Cl3": "3 Sn (1 at 2.84, 1 at 2.86 and 1 at 3.00 Å) and 1 In at 3.59 Å"}, "lowest_mixture_of_other_formulas": [{"formula": "SnCl2", "space_group": "Pnma", "share_of_atoms": 0.545, "formation_energy_eV_per_atom": -1.218, "structure_is_from": "the Materials Project"}, {"formula": "InCl3", "space_group": "C2/m", "share_of_atoms": 0.364, "formation_energy_eV_per_atom": -1.461, "structure_is_by_analogy": true}, {"formula": "Sn", "share_of_atoms": 0.091}], "energy_above_that_mixture_meV_per_atom": 92}, "notes_on_the_results": {"notes": ["Through its 8 Cl, In shares edges with 10 Sn, and corners with 2 In and 2 Sn. Through its 6 Cl, Sn1 shares edges with 2 In and 4 Sn, and corners with 2 In and 4 Sn (Sn–Cl–Sn 141°). Through its 7 Cl, Sn2 shares edges with 4 In and 5 Sn, and corners with 3 Sn.", "No moments survive from a start with parallel spins.", "The band gap is indirect, from a point near k = (0, 0.88, 0) to a point near k = (0.01, 0.5, 0.48). The least direct gap lies at Γ. Here k is in the reciprocal axes of the conventional cell."], "on_the_method": {"known_error": "On compounds with a large volume per atom in our tests, it missed measured formation enthalpies by 0.06 eV per atom and volumes by 1.7% on average. Its competing phases and elements may have used any of our builds. Put on one zero, their energies agreed within 0.13 meV per atom in nine of ten, but about one magnetic run in fifty ended in another state."}}, "run_times": {"relaxation_and_ground_state": ["The learned potential PET-MAD, first guess at the structure, which DFT may not use (11 atoms): 16 s on 4 vCPUs (AMD EPYC).", "Our DFT code, r²SCAN+rVV10 single point, 2 runs (11 atoms): 8 s (3×3×3 k-mesh) and 27 s (36 k-points, spin-polarised) on 4 vCPUs (Intel Xeon).", "Our DFT code, r²SCAN+rVV10 relaxation, 2 runs (11 atoms): 8 s (144 k-points, 2 steps) and 31 s (36 k-points, 7 steps) on 16 vCPUs (Intel Xeon).", "Our DFT code, r²SCAN+rVV10 single point with band energies, 3 runs (11 atoms, 36 k-points): from 6 s (bands at 73 k-points) to 12 s (bands at 45 k-points) on 16 vCPUs, summing to 29 s.", "Our DFT code, r²SCAN+rVV10+SOC single point with band energies (11 atoms, 3×3×3 k-mesh, bands at 13 k-points): 15 s on 16 vCPUs (Intel Xeon).", "Together these used 26 vCPU-minutes."]}}